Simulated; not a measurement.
{"formula": "Rb2K3InI6", "space_group": "C2/m", "property": "electric field gradients and quadrupole couplings", "method": {"name": "r²SCAN+rVV10", "program": "dft", "known_error": "In our tests on 74 crystals, 83 quadrupole couplings of various elements lay typically 10% from the measured ones, and within 25% four times in five, though small ones can be far off."}, "notes": ["The gradients are for atoms at rest. Vzz is the tensor's principal value of largest size. A coupling is the size of eQVzz/h, for the isotope's tabulated quadrupole moment Q (Stone, IAEA, INDC(NDS)-0833, 2021). A site's number counts its element's sites in the structure's order.", "Spin–orbit coupling is left out, which can move the gradients at and beside In and I. In our tests it moved some heavy elements' by next to nothing, and Bi's in Bi₂Se₃ by over half.", "The remaining notes are on the crystal's structure and ground state.", "The gap of a halide in r²SCAN+rVV10 is typically 25 to 35% too narrow, by our tests."], "structure": {"cell": {"a": 21.891, "b": 5.006, "c": 10.049, "beta": 103.67}, "sites": [["Rb", "4i", 0.3347, 0, 0.1694], ["K", "2a", 0, 0, 0], ["K", "4i", 0.3325, 0, 0.6659], ["In", "2c", 0, 0, 0.5], ["I", "4i", 0.1643, 0, 0.0899], ["I", "4i", 0.1657, 0, 0.5736], ["I", "4i", 0.4964, 0, 0.7465]], "relaxed_in": "r²SCAN+rVV10", "starting_structure": "a calculated one from the Alexandria database"}, "values": {"sites": {"Rb": {"Vzz_1e21_V_per_m2": -0.38, "asymmetry": 0.64, "isotope": "87Rb", "quadrupole_coupling_size_MHz": 1.24, "highest_NQR_line_MHz": 0.659}, "K1": {"Vzz_1e21_V_per_m2": -0.36, "asymmetry": 0.16, "isotope": "39K", "quadrupole_coupling_size_MHz": 0.519, "highest_NQR_line_MHz": 0.261}, "K2": {"Vzz_1e21_V_per_m2": -0.174, "asymmetry": 0.75, "isotope": "39K", "quadrupole_coupling_size_MHz": 0.254, "highest_NQR_line_MHz": 0.138}, "In": {"Vzz_1e21_V_per_m2": -0.38, "asymmetry": 0.75, "isotope": "115In", "quadrupole_coupling_size_MHz": 7.08, "highest_NQR_line_MHz": 1.13}, "I1": {"Vzz_1e21_V_per_m2": 0.49, "asymmetry": 0.74, "Vzz_axis": "at 20° to its shortest bond (to K)", "isotope": "127I", "quadrupole_coupling_size_MHz": 8.1, "highest_NQR_line_MHz": 2.24}, "I2": {"Vzz_1e21_V_per_m2": 5.9, "asymmetry": 0.02, "Vzz_axis": "along its bonds to In and K", "isotope": "127I", "quadrupole_coupling_size_MHz": 98.1, "highest_NQR_line_MHz": 29.4}, "I3": {"Vzz_1e21_V_per_m2": -6.09, "asymmetry": 0.15, "Vzz_axis": "along its bonds to K and Rb", "isotope": "127I", "quadrupole_coupling_size_MHz": 101, "highest_NQR_line_MHz": 30.3}}}, "ground_state": {"method": "r²SCAN+rVV10", "program": "dft", "energy_above_hull_meV_per_atom": 16, "magnetic_order": "none"}, "notes_on_the_results": {"notes": ["By Löwdin's projections, I1's p orbital along the axis of Vzz holds 1.92 electrons, and the two across it 1.92 each on average; I2's p orbital along the axis of Vzz holds 1.84 electrons, and the two across it 1.91 each on average; I3's p orbital along the axis of Vzz holds 1.91 electrons, and the two across it 1.83 each on average. These counts move charge from anions to cations, so they compare only between sites with like neighbours, and to about 0.03 electron. In our tests an imbalance of under 0.2 electron followed the gradient poorly."]}, "run_times": {"this_property": ["r²SCAN+rVV10 single point with electric field gradients (12 atoms, 80 k-points): 16 s on 16 vCPUs (Intel Xeon).", "r²SCAN+rVV10 single point (12 atoms, 80 k-points): 17 s on 16 vCPUs (Intel Xeon).", "Together these used 8.8 vCPU-minutes."]}}